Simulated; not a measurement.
{"formula": "Ca2MnAlS5", "space_group": "Cmc2_1", "property": "electric field gradients and quadrupole couplings", "method": {"name": "r²SCAN", "program": "dft", "known_error": "In our tests on 74 crystals, none a known magnet or with a U, 83 quadrupole couplings lay typically 10% from the measured ones, but small ones can be far off, and in four salts with nearly degenerate d orbitals Fe's Mössbauer splittings were mostly 1.6 to 3 times too large."}, "notes": ["The gradients are for atoms at rest. Vzz is the tensor's principal value of largest size. A coupling is the size of eQVzz/h, for the isotope's tabulated quadrupole moment Q (Stone, IAEA, INDC(NDS)-0833, 2021). A site's number counts its element's sites in the structure's order.", "The gradients are those of the magnetic state, whose order, uneven filling of the orbitals or slight distortion can give a site a gradient or an asymmetry that the structure's symmetry forbids. Where it makes a site's atoms differ, the largest is given. An NQR line leaves out the hyperfine field of that order, which would split it.", "The remaining notes are on the crystal's structure and ground state.", "r²SCAN can choose the wrong magnetic order, or give one to a crystal that really has none."], "caution": "Some of these results are doubtful; see the notes after them.", "structure": {"cell": {"a": 3.684, "b": 17.119, "c": 11.858}, "sites": [["Ca", "4a", 0, 0.1007, 0], ["Ca", "4a", 0, 0.1214, 0.3436], ["Mn", "4a", 0, 0.2263, 0.6122], ["Al", "4a", 0, 0.4294, 0.2044], ["S", "4a", 0, 0.055, 0.5959], ["S", "4a", 0, 0.2718, 0.9777], ["S", "4a", 0, 0.2989, 0.2413], ["S", "4a", 0, 0.3655, 0.6635], ["S", "4a", 0, 0.4883, 0.3698]], "relaxed_in": "r²SCAN", "starting_structure": "a calculated one from the Alexandria database"}, "values": {"sites": {"Ca1": {"Vzz_1e21_V_per_m2": 2.36, "asymmetry": 0.78, "isotope": "43Ca", "quadrupole_coupling_size_MHz": 2.32, "highest_NQR_line_MHz": 0.466}, "Ca2": {"Vzz_1e21_V_per_m2": 1.15, "asymmetry": 0.17, "isotope": "43Ca", "quadrupole_coupling_size_MHz": 1.13, "highest_NQR_line_MHz": 0.242}, "Mn": {"Vzz_1e21_V_per_m2": -3.51, "asymmetry": 0.77, "isotope": "55Mn", "quadrupole_coupling_size_MHz": 28.0, "highest_NQR_line_MHz": 7.7}, "Al": {"Vzz_1e21_V_per_m2": -1.44, "asymmetry": 0.81, "Vzz_axis": "towards a neighbouring S", "isotope": "27Al", "quadrupole_coupling_size_MHz": 5.09, "highest_NQR_line_MHz": 1.39}, "S1": {"Vzz_1e21_V_per_m2": 5.22, "asymmetry": 0.7, "isotope": "33S", "quadrupole_coupling_size_MHz": 8.76, "highest_NQR_line_MHz": 4.72}, "S2": {"Vzz_1e21_V_per_m2": -6.31, "asymmetry": 0.3, "isotope": "33S", "quadrupole_coupling_size_MHz": 10.6, "highest_NQR_line_MHz": 5.38}, "S3": {"Vzz_1e21_V_per_m2": -3.33, "asymmetry": 0.11, "isotope": "33S", "quadrupole_coupling_size_MHz": 5.59, "highest_NQR_line_MHz": 2.8}, "S4": {"Vzz_1e21_V_per_m2": -3.01, "asymmetry": 0.77, "isotope": "33S", "quadrupole_coupling_size_MHz": 5.05, "highest_NQR_line_MHz": 2.76}, "S5": {"Vzz_1e21_V_per_m2": 4.66, "asymmetry": 0.6, "isotope": "33S", "quadrupole_coupling_size_MHz": 7.82, "highest_NQR_line_MHz": 4.13}}}, "ground_state": {"method": "r²SCAN", "program": "dft", "energy_above_hull_meV_per_atom": 69, "magnetic_order": "antiferromagnetic"}, "notes_on_the_results": {"notes": ["By Löwdin's projections, Al's p orbital along the axis of Vzz holds 0.57 electrons, and the two across it 0.54 each on average. These counts move charge from anions to cations, so they compare only between sites with like neighbours, and to about 0.03 electron. In our tests an imbalance of under 0.2 electron followed the gradient poorly.", "Where the asymmetry is near 1, Vzz's sign and axis say little.", "The remaining notes are on the crystal's structure and ground state.", "Against the structure on which the magnetic orders were first compared, the lowest one's relaxation strains the crystal by up to 2.8% and shifts atoms by up to 0.14 Å.", "Calculated moments can open a gap as narrow as this crystal's in one that is really a metal, as r²SCAN's do in TaSe₂, though a real gap may also be wider."]}, "run_times": {"this_property": ["r²SCAN single point with electric field gradients (36 atoms, 120 k-points, spin-polarised): 1.8 min on 16 vCPUs (AMD EPYC).", "r²SCAN single point (36 atoms, 120 k-points, spin-polarised): 2.1 min on 16 vCPUs (AMD EPYC).", "Together these used 63 vCPU-minutes."]}}